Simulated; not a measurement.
{"formula": "Ba2CuO2Br", "space_group": "R-3m", "property": "phonon spectrum", "method": {"name": "harmonic phonons by finite displacements in r²SCAN+rVV10", "program": "The DFT code for the forces and phonopy 4.13 for the interpolation, with our own scripts for the force constants and sums", "known_error": "In our tests of r²SCAN on insulators without moments, the highest optical frequency at Γ, without any longitudinal shift, was typically 1.3% from the measured one (91 crystals) and the entropy at 298 K 1.2% (62), with nine in ten within about 6 and 4%, but one soft polar mode was 30% too low."}, "notes": ["The force constants are from frozen waves at 8 distinct wavevectors, on a superlattice that is at least 17 Å across.", "The LO–TO splitting is from Born charges and ε∞ found by perturbation theory with r²SCAN.", "The optical frequencies at Γ are without the shift of the longitudinal modes.", "The sums over the modes are given whether or not the crystal survives to each temperature, and leave out anharmonicity and thermal expansion.", "An instability between the calculated wavevectors could be missed, as could a weak one to a uniform strain.", "The Debye temperature is that of a Debye spectrum with the same mean frequency, and can lie far from the usual one, which rests on the sound waves.", "The dispersion's lines are in the reciprocal axes of the conventional cell, and run from Γ up to the wave that doubles the primitive cell. A point with * is interpolated, which is least sure for the lowest branches, and can make a real mode imaginary. At ζ = 0 the longitudinal modes have their shift for that direction.", "Wavevectors q are in the reciprocal axes of the conventional cell.", "The remaining notes are on the crystal's structure and ground state.", "r²SCAN+rVV10 puts Cu's and Ag's filled d levels too high, so such a compound's gap is typically 0.8 to 1.5 eV too narrow, and can close."], "structure": {"cell": {"a": 4.287, "c": 29.032}, "sites": [["Ba", "6c", 0, 0, 0.2484], ["Cu", "3a", 0, 0, 0], ["O", "6c", 0, 0, 0.0615], ["Br", "3b", 0, 0, 0.5]], "relaxed_in": "r²SCAN+rVV10", "starting_structure": "a measured one from the Crystallography Open Database"}, "values": {"has_imaginary_modes": false, "highest_frequency_cm-1": 688, "optical_frequencies_at_gamma_cm-1": [47, 47, 78, 78, 114, 121, 124, 124, 146, 259, 259, 302, 302, 614, 650], "highest_longitudinal_frequency_at_gamma_cm-1": 688, "frequencies_at_zone_boundary_cm-1": {"q = (0, 0, 3/2)": [26, 26, 34, 34, 58, 72, 80, 80, 124, 124, 149, 181, 258, 258, 302, 302, 614, 687], "q = (0, 1/2, 1)": [41, 47, 69, 75, 82, 92, 99, 107, 121, 123, 152, 153, 243, 291, 330, 354, 587, 628], "q = (1/2, 0, 1/2)": [54, 58, 58, 62, 86, 98, 100, 107, 121, 123, 145, 156, 243, 291, 325, 357, 587, 628]}, "dispersion_cm-1": {"(ζ, 0, 0)": {"ζ = 0": [0, 0, 0, 47, 47, 78, 82, 114, 121, 124, 145, 146, 259, 259, 302, 369, 614, 650], "ζ = 3/8*": [50, 56, 57, 62, 86, 92, 97, 109, 118, 123, 144, 150, 246, 292, 320, 360, 590, 631], "ζ = 3/4": [34, 38, 58, 58, 80, 87, 100, 102, 115, 124, 136, 144, 251, 297, 316, 350, 597, 644], "ζ = 9/8*": [32, 33, 38, 52, 55, 81, 84, 90, 124, 124, 140, 161, 257, 282, 300, 336, 606, 665], "ζ = 3/2": [41, 47, 69, 75, 82, 92, 99, 107, 121, 123, 152, 153, 243, 291, 330, 354, 587, 628]}, "(ζ, ζ, 0)": {"ζ = 0": [0, 0, 0, 47, 47, 78, 82, 114, 121, 124, 145, 146, 259, 259, 302, 369, 614, 650], "ζ = 1/6*": [37, 57, 60, 77, 78, 85, 85, 110, 112, 126, 141, 143, 253, 292, 313, 360, 595, 636], "ζ = 1/4": [52, 54, 81, 85, 88, 92, 97, 107, 119, 126, 139, 147, 255, 280, 333, 353, 587, 628], "ζ = 1/3*": [55, 56, 88, 89, 93, 95, 100, 107, 125, 128, 135, 148, 263, 264, 345, 346, 584, 625], "ζ = 1/2": [41, 47, 69, 75, 82, 92, 99, 107, 121, 123, 152, 153, 243, 291, 330, 354, 587, 628]}, "(0, 0, ζ)": {"ζ = 0": [0, 0, 0, 47, 47, 78, 78, 114, 124, 124, 129, 185, 259, 259, 302, 302, 614, 688], "ζ = 3/8*": [8, 8, 17, 45, 45, 78, 78, 107, 124, 124, 134, 185, 259, 259, 302, 302, 614, 688], "ζ = 3/4*": [15, 15, 33, 42, 42, 79, 79, 94, 124, 124, 142, 184, 258, 258, 302, 302, 614, 687], "ζ = 9/8*": [22, 22, 37, 37, 48, 80, 80, 81, 124, 124, 148, 182, 258, 258, 302, 302, 614, 687], "ζ = 3/2": [26, 26, 34, 34, 58, 72, 80, 80, 124, 124, 149, 181, 258, 258, 302, 302, 614, 687]}}, "density_of_states": {"bin_width_cm-1": 40, "percent_of_modes": [3, 20, 25, 19, 0, 0, 7, 7, 9, 1, 0, 0, 0, 0, 5, 5, 1, 0]}, "mean_frequency_cm-1": 198, "mean_frequency_by_element_cm-1": {"Ba": 97, "Cu": 172, "O": 368, "Br": 88}, "debye_temperature_of_the_mean_frequency_K": 380, "widest_gap_cm-1": 215, "branch_groups": [{"branches": 12, "range_cm-1": [0, 185], "kinetic_energy_percent": {"Ba": 48, "Br": 25, "Cu": 22}}, {"branches": 4, "range_cm-1": [243, 369], "kinetic_energy_percent": {"O": 93}}, {"branches": 1, "range_cm-1": [584, 614], "kinetic_energy_percent": {"O": 100}}, {"branches": 1, "range_cm-1": [625, 688], "kinetic_energy_percent": {"O": 68, "Cu": 32}}], "zero_point_energy_meV_per_atom": 36.9, "vibrational_free_energy_meV_per_atom": {"50 K": 36, "100 K": 30, "200 K": 8, "298 K": -24, "600 K": -164, "1000 K": -408}, "vibrational_entropy_J_per_K_mol_atoms": {"50 K": 5.9, "100 K": 14.7, "200 K": 27.2, "298 K": 35.8, "600 K": 52.2, "1000 K": 64.6}, "isochoric_heat_capacity_J_per_K_mol_atoms": {"50 K": 9.6, "100 K": 15.6, "200 K": 20.4, "298 K": 22.4, "600 K": 24.2, "1000 K": 24.7}, "isochoric_specific_heat_at_298_K_J_per_g_K": 0.298, "mean_on_site_force_constant_N_per_m": {"Ba": 99, "Cu": 215, "O": 154, "Br": 40}, "rms_displacement_along_one_axis_at_298_K_Å": {"Ba": 0.112, "Cu": 0.12, "O": 0.123, "Br": 0.131}, "rms_displacement_along_one_axis_at_0_K_Å": {"Ba": 0.041, "Cu": 0.05, "O": 0.064, "Br": 0.052}, "rms_displacement_by_axis_at_298_K_Å": {"Ba": {"c": 0.124, "perpendicular to c": 0.106}, "Cu": {"c": 0.109, "perpendicular to c": 0.126}, "O": {"c": 0.114, "perpendicular to c": 0.127}, "Br": {"c": 0.116, "perpendicular to c": 0.138}}}, "ground_state": {"method": "r²SCAN+rVV10", "program": "dft", "energy_above_hull_meV_per_atom": 0, "magnetic_order": "none"}, "notes_on_the_results": {"notes": ["The zone's boundary is listed only where a wave doubles the cell. The softest mode there has 67% of its kinetic energy on Ba and 25% on Br, and moves the atoms mostly perpendicular to c. Br moves furthest."]}, "run_times": {"this_property": ["r²SCAN+rVV10 single point, 9 runs (6 atoms, 128 k-points): 10 to 18 s each on 4 vCPUs (AMD EPYC), summing to 2.4 min.", "r²SCAN+rVV10 single point, 40 runs: from 9 s (12 atoms, 64 k-points) to 33 s (24 atoms, 32 k-points) on 16 vCPUs, summing to 11 min.", "r²SCAN DFPT permittivity and Born charges with their ground state (6 atoms, 100 k-points, further k-points of its own for the field's response): 23 s on 4 vCPUs (AMD EPYC).", "phonopy, phonon spectrum and thermal properties from given force constants (6 atoms): 3 s on 4 vCPUs (AMD EPYC).", "phonopy, phonon density of states from given force constants (6 atoms): 2 s on 4 vCPUs (AMD EPYC).", "phonopy, phonon dispersion from given force constants (6 atoms): 2 s on 4 vCPUs (AMD EPYC).", "Together these used 3.1 vCPU-hours."]}}